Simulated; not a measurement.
{"formula": "CaMg8Ir4", "space_group": "I4/mmm", "property": "orbital make-up of the electronic states", "method": {"name": "r²SCAN, with Löwdin's projections of the states", "program": "our DFT code", "known_error": "In our tests on 61 crystals, our DFT code and VASP agreed within 0.05 eV on a centre and 1 point on a share nine times in ten, but another choice of orbitals often changes a share by 10 to 60% of itself, and typically moves a centre by 0.1 eV, or by 0.3 for an early metal's d and 0.7 for a metal's p."}, "notes": ["Our DFT code projects the states on free atoms' orbitals, made orthogonal by Löwdin's method, and our own script averages over energy, so counts and shares are approximate.", "A shell's centre is the mean energy of the middle 80% of its filled states, over all its element's atoms, and its marks are the means around their 10% and 90% points. Its count includes its share of the bonds, so a formally empty shell has one too.", "Energies are from the Fermi level, and states are counted down to −12 eV. A shell may have gaps between its marks, so its centre is a mean and needn't be a level. Weight in a distant band can pull a mark far out, and the centre too.", "Densities of states are of both spins, and are converged to about 5%, except beside narrow peaks and in dips. Those at the Fermi level are averaged over about 0.1 eV, so beside a steep edge they take in its tail.", "The empty d shell of Ca is projected on for the shares, and not for the counts.", "The d shell of Ca is wide enough to take in part of the neighbours' states, so its weight at the Fermi level can be too high.", "These states are calculated without spin–orbit coupling, which would split Ir 5d."], "caution": "Some of these results are doubtful; see the notes after them.", "values": {"filled_shells": {"Ir 5d": {"electrons_per_atom": 8.7, "centre_eV": -2.17, "lower_mark_eV": -3.6, "upper_mark_eV": -0.5}}, "states_at_the_fermi_level_per_eV_per_atom": 0.48, "mean_states_per_eV_per_atom_in_ranges_from_the_fermi_level": {"−1.5 to 0 eV": 0.64, "−0.3 to 0 eV": 0.89, "0 to 0.3 eV": 0.38, "0 to 1.5 eV": 0.38}, "shares_at_the_fermi_level_percent": {"Ir 5d": 54, "Ca 3d": 6, "the rest": 40}, "states_at_the_fermi_level_per_eV_per_atom_of_its_element": {"Ca 3d": 0.37, "Ir 5d": 0.83}}, "structure": {"cell": {"a": 9.134, "c": 5.7}, "sites": [["Ca", "2a", 0, 0, 0], ["Mg", "8i", 0.3271, 0, 0], ["Mg", "8j", 0.2737, 0.5, 0], ["Ir", "8f", 0.25, 0.25, 0.25]], "relaxed_in": "r²SCAN", "starting_structure": "a calculated one from the Alexandria database"}, "ground_state": {"method": "r²SCAN", "program": "our DFT code", "energy_above_hull_meV_per_atom": 36, "magnetic_order": "none"}, "notes_on_the_results": {"notes": ["Within 1.5 eV of the Fermi level the density of states, per eV and atom and averaged over about 0.1 eV, is highest (1.02) at −0.20 eV. It stays above half of that from −0.72 to −0.03 eV. Within 1.5 eV of the Fermi level it is lowest (0.35) at +1.20 eV.", "The rest of the states lies in shells that aren't named, such as most elements' outer s, or in no orbital, as between the atoms. At the Fermi level it is so large that the named shells are a poor description. Most metals' empty p shells aren't projected on, so their neighbours' counts and shares take in part of that weight."]}, "run_times": {"this_property": ["Our DFT code, r²SCAN single point with density of states, 2 runs (13 atoms, 8×8×8 k-mesh, 14×14×14 k-mesh for the density of states): 33 to 35 s each on 16 vCPUs (AMD EPYC).", "Of these, the runs added for the analysis of the shells (methods run: r²SCAN) used 9.3 vCPU-minutes.", "Of these, the runs added for the analysis of the Fermi level (methods run: r²SCAN) used 8.8 vCPU-minutes.", "A calculation may also rest on runs that weren't added for it."]}}